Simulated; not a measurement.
{"fragment": "CH3C(CH2)N", "formula": "C3H5N", "face": "CoSi(100)", "about": "Part of a network of reactions for the thermal atomic layer deposition of CoSi on itself. The slab was cut from the crystal at rev-vdW-DF2's lattice (a = 4.419 Å), and is 7.5 Å thick, with its lowest 50% of atoms held and Co and Si outermost. In rev-vdW-DF2 it had the lowest surface energy, by only 1 to 3%, of 29 endings of 6 low-index faces that aren't polar, each in its smallest cell, at chemical potentials midway between those of the film's equilibria with its two neighbouring solids. In rev-vdW-DF2's tests of this slab with Cl, CO and an adatom, a finer k-mesh than the energies' moved an energy of adsorption by up to 0.008 eV (0.5%), a wider cell (where the site was the same) by 0.005 eV (0.3%), and more held layers by 0.01 eV (0.7%), where the percentages are of those energies' mean size. The clean slab has no moment in rev-vdW-DF2, but r²SCAN+rVV10 has a magnetic state that is 20 meV an atom lower, which isn't used.", "method": "Plane-wave PAW DFT. rev-vdW-DF2 made the structures and vibrations, from starts that learned potentials proposed, and r²SCAN+rVV10, optB88-vdW and RPBE are single points on those structures. optB88-vdW is close kin to rev-vdW-DF2, so their agreement shows little, and RPBE has no dispersion, so it binds large fragments too weakly. A star marks what is adsorbed. Each fragment is alone in its cell on a clean face, where a film that grows is crowded and rough. Energies are electronic, with no zero-point energy unless they say so. The slab is Co48Si48, with its lowest 48 atoms held, in a cell of 1.17 nm² by 25 Å, with a dipole correction. Its k-mesh is 2×2 shifted for structures and 3×3 for energies, which are extrapolated from a Gaussian smearing of 0.2 eV. Each energy had a search for lower electronic states. rev-vdW-DF2's also tested for a magnet, and the other methods have spin only where it found one. Free molecules and solids were relaxed in rev-vdW-DF2 too, in cells and meshes of their own, and each method has one cutoff for them and the slab. Atoms count as bonded within 1.22 times the sum of their covalent radii plus 0.1 Å, and hollows of different stacking aren't told apart. Wavenumbers are with the slab held still, so by the reduced mass the stretch of a bond to one of its atoms is too low, by up to about half where that atom is much the lighter.", "search": "The learned potential PET-MAD relaxed 112 starts, which were made by docking it at random sites. It then tried 64 changes to the lowest. Another learned potential relaxed 144 more starts. DFT relaxed 5 of the proposed structures.", "known_errors": ["Against 9 binding energies of H, O and small molecules on Ru, Rh and Ir, derived from measurements, the mean absolute error was 0.33 eV (29% of the mean size) in rev-vdW-DF2, 0.49 (43%) in r²SCAN+rVV10, 0.33 (29%) in optB88-vdW and 0.29 (25%) in RPBE. In rev-vdW-DF2, all of them were too strong. RPBE's error is mostly that of NH₃ and two alkanes, which it binds too weakly or not at all. In rev-vdW-DF2, 7 differences between them of over 0.2 eV (0.61 on average) were 25% off, and 100% had the right sign. So rev-vdW-DF2 missed our pass mark (0.2 eV and 25%, with differences under 50% off and 85% right in sign). Trends between faces are barely tested. No measured case had a halogen, a precursor or a large ligand, or was on Mo or a compound.", "A random 75 early fragments were searched again, about three times as hard and from another seed. In rev-vdW-DF2 that found a state over 0.1 eV lower (3% of a mean formation energy) in 6 of them, by at most 0.8 eV. The larger ones among them had had about 50 to 65 starts on PET-MAD, where later ones have 112."], "first_starts_that_became_something_else_on_PET-MAD": {"cyclo[C(CH3)CH2N]*": 2}, "formation_energy_eV": {"reaction": "3 CH4(g) + NH3(g) → CH3C(CH2)N* + 5 H2(g)", "rev-vdW-DF2": 2.55, "r²SCAN+rVV10": 2.86, "optB88-vdW": 2.46, "RPBE": 3.8, "range": "1.34 eV, 46% of their mean size (0.40 eV without RPBE)", "signs": "agree"}, "in_rev-vdW-DF2": {"bonded": "C to 1 Co; N to 1 Co and 1 Si", "bonds_to_the_slab_Å": {"C1–Co(s)": [2.06], "N9–Si(s)": [1.77], "N9–Co(s)": [1.99]}, "own_bonds_Å": {"C1–H2": 1.1, "C1–H3": 1.1, "C1–C4": 1.49, "C4–C5": 1.49, "C5–H6": 1.1, "C5–H7": 1.11, "C5–H8": 1.1, "C4–N9": 1.31}, "bader_charge_e": -1.05, "bader_charges_e": {"C1": -0.21, "H2": 0.03, "H3": 0.01, "C4": 0.6, "C5": 0.01, "H6": 0.03, "H7": 0.02, "H8": 0.03, "N9": -1.56}, "work_function_eV": {"clean": 4.79, "with_it": 4.43}, "d_band_centre_of_the_bonded_atoms_when_clean_eV": -1.05, "moment_of_the_cell_μB": 0.43, "largest_move_of_a_slab_atom_Å": 0.19, "wavenumbers_cm-1": "76 104 142 148 242 321 357 448 532 579 714 840 889 967 1005 1079 1212 1335 1378 1397 1412 1476 2897 2925 2975 2978 3037", "poses_and_their_eV_above_it_on_the_structures_mesh": [["C to 1 Co; N to 1 Co and 1 Si", 0.0], ["C to 1 Co (×2); N to 1 Co and 2 Si", 0.02], ["C to 1 Co; N to 1 Co and 1 Si", 0.03], ["C to 1 Co (×2); N to 1 Co and 1 Si", 0.19]], "structure_Å": "C1 0.00 0.00 1.98; H2 -0.49 -0.89 2.43; H3 0.96 0.16 2.50; C4 -0.89 1.19 2.11; C5 -0.53 2.29 3.06; H6 -0.38 1.90 4.08; H7 0.44 2.73 2.74; H8 -1.29 3.08 3.06; N9 -1.94 1.30 1.33; Co(s) 0.38 -0.62 0.05; Si(s) -1.75 0.24 -0.07; Co(s) -2.79 2.61 0.10"}, "notes_on_the_results": {"doubts": ["It has a moment, but r²SCAN+rVV10 would make the whole slab a magnet. So that method ran without spin, and its energy includes rev-vdW-DF2's change with spin, of -0.01 eV."]}, "run_times": ["a search for a fragment's poses with the learned potential PET-MAD (105 atoms): 616 s on 16 vCPUs (AMD EPYC).", "relaxations with a learned potential, and not DFT (105 atoms): 23 s on one shared H100.", "rev-vdW-DF2 relaxation of a slab, 6 runs (96 to 105 atoms): 26 to 190 s each on 16 vCPUs (AMD EPYC, Intel Xeon).", "rev-vdW-DF2 single point on a slab, with a search for lower electronic states, 5 runs (96 to 105 atoms): 18 to 752 s each on 16 vCPUs (AMD EPYC, Intel Xeon).", "r²SCAN+rVV10 single point on a slab, with a search for lower electronic states, 2 runs (96 to 105 atoms): 173 to 388 s each on 16 vCPUs (AMD EPYC).", "optB88-vdW single point on a slab, with a search for lower electronic states (96 atoms): 42 s on 16 vCPUs (AMD EPYC).", "RPBE single point on a slab, with a search for lower electronic states (96 atoms): 36 s on 16 vCPUs (AMD EPYC).", "rev-vdW-DF2 force constants of an adsorbate by finite differences in the DFT code, 2 runs (105 atoms): 405 to 997 s each on 16 vCPUs (AMD EPYC).", "optB88-vdW single point on a slab, with a search for lower electronic states (105 atoms): 603 s on 32 vCPUs (AMD EPYC).", "RPBE single point on a slab, with a search for lower electronic states (105 atoms): 598 s on 32 vCPUs (AMD EPYC)."]}